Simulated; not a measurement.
{"formula": "V2O3F3", "space_group": "P1", "property": "electric field gradients and quadrupole couplings", "method": {"name": "r²SCAN+U (U = 1 eV on V)", "program": "dft", "known_error": "In our tests on 74 crystals, none a known magnet or with a U, 83 quadrupole couplings lay typically 10% from the measured ones, but small ones can be far off, and in four salts with nearly degenerate d orbitals Fe's Mössbauer splittings were mostly 1.6 to 3 times too large."}, "notes": ["The gradients are for atoms at rest. Vzz is the tensor's principal value of largest size. A coupling is the size of eQVzz/h, for the isotope's tabulated quadrupole moment Q (Stone, IAEA, INDC(NDS)-0833, 2021). A site's number counts its element's sites in the structure's order.", "The gradients are those of the magnetic state, whose order, uneven filling of the orbitals or slight distortion can give a site a gradient or an asymmetry that the structure's symmetry forbids. Where it makes a site's atoms differ, the largest is given. An NQR line leaves out the hyperfine field of that order, which would split it.", "The remaining notes are on the crystal's structure and ground state.", "r²SCAN+U can choose the wrong magnetic order, or give one to a crystal that really has none.", "A U can give moments to a compound with one d electron that really has none, as it does the metal SrVO₃, and VO₂, whose ions really pair."], "caution": "Some of these results are doubtful; see the notes after them.", "values": {"sites": {"V1": {"Vzz_1e21_V_per_m2": -2.11, "asymmetry": 0.62, "Vzz_axis": "at 88° to its shortest bond (to O)", "isotope": "51V", "quadrupole_coupling_size_MHz": 2.66, "highest_NQR_line_MHz": 0.547}, "V2": {"Vzz_1e21_V_per_m2": 4.35, "asymmetry": 0.07, "Vzz_axis": "at 90° to its shortest bond (to O)", "isotope": "51V", "quadrupole_coupling_size_MHz": 5.47, "highest_NQR_line_MHz": 1.17}, "V3": {"Vzz_1e21_V_per_m2": -6.48, "asymmetry": 0.93, "Vzz_axis": "at 26° to its shortest bond (to O)", "isotope": "51V", "quadrupole_coupling_size_MHz": 8.15, "highest_NQR_line_MHz": 1.58}, "V4": {"Vzz_1e21_V_per_m2": 6.37, "asymmetry": 1.0, "isotope": "51V", "quadrupole_coupling_size_MHz": 8.01, "highest_NQR_line_MHz": 1.53}, "V5": {"Vzz_1e21_V_per_m2": 4.12, "asymmetry": 0.67, "Vzz_axis": "towards a neighbouring O", "isotope": "51V", "quadrupole_coupling_size_MHz": 5.18, "highest_NQR_line_MHz": 1.06}, "V6": {"Vzz_1e21_V_per_m2": -6.95, "asymmetry": 0.42, "Vzz_axis": "at 15° to its shortest bond (to O)", "isotope": "51V", "quadrupole_coupling_size_MHz": 8.73, "highest_NQR_line_MHz": 1.84}, "O1": {"Vzz_1e21_V_per_m2": -4.7, "asymmetry": 0.54, "isotope": "17O", "quadrupole_coupling_size_MHz": 2.91, "highest_NQR_line_MHz": 0.83}, "O2": {"Vzz_1e21_V_per_m2": 0.97, "asymmetry": 0.75, "isotope": "17O", "quadrupole_coupling_size_MHz": 0.598, "highest_NQR_line_MHz": 0.165}, "O3": {"Vzz_1e21_V_per_m2": -3.98, "asymmetry": 0.21, "isotope": "17O", "quadrupole_coupling_size_MHz": 2.46, "highest_NQR_line_MHz": 0.732}, "O4": {"Vzz_1e21_V_per_m2": -3.3, "asymmetry": 0.31, "isotope": "17O", "quadrupole_coupling_size_MHz": 2.04, "highest_NQR_line_MHz": 0.603}, "O5": {"Vzz_1e21_V_per_m2": 1.31, "asymmetry": 0.56, "isotope": "17O", "quadrupole_coupling_size_MHz": 0.812, "highest_NQR_line_MHz": 0.231}, "O6": {"Vzz_1e21_V_per_m2": -3.89, "asymmetry": 0.4, "isotope": "17O", "quadrupole_coupling_size_MHz": 2.41, "highest_NQR_line_MHz": 0.702}, "O7": {"Vzz_1e21_V_per_m2": -4.45, "asymmetry": 0.24, "isotope": "17O", "quadrupole_coupling_size_MHz": 2.76, "highest_NQR_line_MHz": 0.817}, "O8": {"Vzz_1e21_V_per_m2": -5.46, "asymmetry": 0.06, "isotope": "17O", "quadrupole_coupling_size_MHz": 3.38, "highest_NQR_line_MHz": 1.01}, "O9": {"Vzz_1e21_V_per_m2": -1.05, "asymmetry": 0.97, "isotope": "17O", "quadrupole_coupling_size_MHz": 0.648, "highest_NQR_line_MHz": 0.172}, "F1": {"Vzz_1e21_V_per_m2": 12.5, "asymmetry": 0.11}, "F2": {"Vzz_1e21_V_per_m2": 13.8, "asymmetry": 0.09}, "F3": {"Vzz_1e21_V_per_m2": 12.8, "asymmetry": 0.25}, "F4": {"Vzz_1e21_V_per_m2": 11.9, "asymmetry": 0.17}, "F5": {"Vzz_1e21_V_per_m2": 11.4, "asymmetry": 0.27}, "F6": {"Vzz_1e21_V_per_m2": 12.1, "asymmetry": 0.32}, "F7": {"Vzz_1e21_V_per_m2": 11.4, "asymmetry": 0.1}, "F8": {"Vzz_1e21_V_per_m2": 9.56, "asymmetry": 0.13}, "F9": {"Vzz_1e21_V_per_m2": 11.7, "asymmetry": 0.29}}}, "structure": {"cell": {"a": 5.112, "b": 5.151, "c": 12.957, "alpha": 89.4, "beta": 89.26, "gamma": 60.25}, "sites": [["V", "1a", 0, 0, 0], ["V", "1a", 0.0303, 0.0216, 0.4881], ["V", "1a", 0.3292, 0.3132, 0.8236], ["V", "1a", 0.3659, 0.3732, 0.3281], ["V", "1a", 0.6517, 0.6842, 0.1527], ["V", "1a", 0.691, 0.619, 0.6607], ["O", "1a", 0.0478, 0.4267, 0.7404], ["O", "1a", 0.1102, 0.2222, 0.4104], ["O", "1a", 0.2647, 0.6493, 0.4095], ["O", "1a", 0.2671, 0.1059, 0.9051], ["O", "1a", 0.3722, 0.764, 0.0749], ["O", "1a", 0.4738, 0.5864, 0.7466], ["O", "1a", 0.5882, 0.4183, 0.2446], ["O", "1a", 0.7791, 0.3351, 0.5827], ["O", "1a", 0.7978, 0.9146, 0.0782], ["F", "1a", 0.021, 0.5672, 0.2464], ["F", "1a", 0.1126, 0.6734, 0.9042], ["F", "1a", 0.3676, 0.9195, 0.5803], ["F", "1a", 0.4407, -0.0047, 0.2493], ["F", "1a", 0.6201, 0.0132, 0.7441], ["F", "1a", 0.6764, 0.0777, 0.4111], ["F", "1a", 0.6854, 0.2639, 0.909], ["F", "1a", 0.9323, 0.7659, 0.578], ["F", "1a", 0.9535, 0.341, 0.0757]], "relaxed_in": "r²SCAN+U (U = 1 eV on V)", "starting_structure": "a calculated one from the Materials Project"}, "ground_state": {"method": "r²SCAN+U", "program": "dft", "energy_above_hull_meV_per_atom": 16, "magnetic_order": "antiferromagnetic"}, "notes_on_the_results": {"notes": ["By Löwdin's projections, V3's d orbitals hold 3.09 electrons, and dxy + dx²−y² − (dxz + dyz)/2 − dz² is −0.25, with z along the axis of Vzz; V4's d orbitals hold 3.09 electrons, and dxy + dx²−y² − (dxz + dyz)/2 − dz² is +0.25, with z along the axis of Vzz; V6's d orbitals hold 3.13 electrons, and dxy + dx²−y² − (dxz + dyz)/2 − dz² is −0.23, with z along the axis of Vzz. These counts move charge from anions to cations, so they compare only between sites with like neighbours, and to about 0.03 electron. A positive imbalance makes Vzz more positive, but uneven p orbitals, which aren't counted, often outweigh it.", "Where the asymmetry is near 1, Vzz's sign and axis say little.", "The remaining notes are on the crystal's structure and ground state.", "Another structure of this formula, one built by analogy in space group P-1, is large and not calculated here, and lies about 10 meV per atom below the crystal by learned potentials' estimate. The estimate rests on a structure that a learned potential relaxed, and DFT didn't.", "The electrons with a U may settle in several states, and this is the lowest that a search found in this cell."]}, "run_times": {"this_property": ["r²SCAN+U single point with electric field gradients (48 atoms, 96 k-points, spin-polarised): 4.8 min on 16 vCPUs (Intel Xeon).", "r²SCAN+U single point (48 atoms, 96 k-points, spin-polarised): 7.0 min on 16 vCPUs (Intel Xeon).", "Together these used 3.1 vCPU-hours."]}}